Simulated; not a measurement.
{"formula": "Ca2NH", "space_group": "Fd-3m", "property": "infrared spectrum", "method": {"name": "r²SCAN, from the harmonic vibrations at Γ and the Born charges", "program": "dft", "known_error": "In our tests of r²SCAN on 200 measured infrared and Raman lines of 41 crystals, half of the frequencies were within 1.6% and nine in ten within 7%, soft ones worst, but no intensity was compared with a measurement."}, "notes": ["By symmetry, the optical modes are A1g + Eg + 2T2g, seen in Raman spectra alone; 5T1u, seen in infrared spectra alone; and 3A2u + 3Eu + T1g + 3T2u, seen in neither.", "Only a few kinds of bond are examined in naming a mode's motion, so it may also stretch others.", "The lines are at their harmonic, transverse frequencies. Stability away from Γ wasn't calculated. Intensities are areas, averaged over directions and for a mole of the formula as it's written. A relative one has the largest as 100, and is null where symmetry forbids the line. Only the main shares of the kinetic energy are given.", "The remaining notes are on the crystal's structure and ground state.", "The gap in r²SCAN is typically 20 to 30% too narrow, by our tests."], "structure": {"origin_choice": 2, "cell": {"a": 10.061}, "sites": [["Ca", "32e", 0.238, 0.238, 0.238], ["N", "16c", 0, 0, 0], ["H", "16d", 0.5, 0.5, 0.5]], "relaxed_in": "r²SCAN", "starting_structure": "a measured one, of the deuterated compound, from the Crystallography Open Database"}, "values": {"infrared_active_lines": 5, "strongest_line_cm-1": 335, "its_intensity_km_per_mol": 3476, "total_intensity_km_per_mol": 6371, "highest_polar_longitudinal_frequency_cm-1": 839, "lines": [{"frequency_cm-1": 151, "symmetry": "T2u", "relative_intensity": null, "raman_active": false, "kinetic_energy": "Ca 85%"}, {"frequency_cm-1": 163, "symmetry": "T1g", "relative_intensity": null, "raman_active": false, "kinetic_energy": "Ca 100%"}, {"frequency_cm-1": 183, "symmetry": "Eg", "relative_intensity": null, "raman_active": true, "kinetic_energy": "Ca 100%"}, {"frequency_cm-1": 189, "symmetry": "T2g", "relative_intensity": null, "raman_active": true, "kinetic_energy": "Ca 100%"}, {"frequency_cm-1": 205, "symmetry": "T1u", "relative_intensity": 0, "raman_active": false, "kinetic_energy": "Ca 95%"}, {"frequency_cm-1": 263, "symmetry": "Eu", "relative_intensity": null, "raman_active": false, "kinetic_energy": "Ca 99%"}, {"frequency_cm-1": 291, "symmetry": "A2u", "relative_intensity": null, "raman_active": false, "kinetic_energy": "Ca 99%"}, {"frequency_cm-1": 314, "symmetry": "T2u", "relative_intensity": null, "raman_active": false, "kinetic_energy": "N 85%", "motion": "stretches Ca–N"}, {"frequency_cm-1": 325, "symmetry": "T2g", "relative_intensity": null, "raman_active": true, "kinetic_energy": "Ca 100%"}, {"frequency_cm-1": 335, "symmetry": "T1u", "relative_intensity": 100, "raman_active": false, "kinetic_energy": "N 82%", "motion": "stretches Ca–N"}, {"frequency_cm-1": 339, "symmetry": "A1g", "relative_intensity": null, "raman_active": true, "kinetic_energy": "Ca 100%"}, {"frequency_cm-1": 360, "symmetry": "Eu", "relative_intensity": null, "raman_active": false, "kinetic_energy": "N 98%", "motion": "stretches Ca–N"}, {"frequency_cm-1": 421, "symmetry": "T1u", "relative_intensity": 3, "raman_active": false, "kinetic_energy": "N 70%, H 25%", "motion": "stretches Ca–N"}, {"frequency_cm-1": 473, "symmetry": "T1u", "relative_intensity": 46, "raman_active": false, "kinetic_energy": "H 80%, N 18%"}, {"frequency_cm-1": 511, "symmetry": "A2u", "relative_intensity": null, "raman_active": false, "kinetic_energy": "N 96%", "motion": "stretches Ca–N"}, {"frequency_cm-1": 685, "symmetry": "T2u", "relative_intensity": null, "raman_active": false, "kinetic_energy": "H 100%"}, {"frequency_cm-1": 736, "symmetry": "Eu", "relative_intensity": null, "raman_active": false, "kinetic_energy": "H 97%"}, {"frequency_cm-1": 752, "symmetry": "A2u", "relative_intensity": null, "raman_active": false, "kinetic_energy": "H 95%"}, {"frequency_cm-1": 755, "symmetry": "T1u", "relative_intensity": 34, "raman_active": false, "kinetic_energy": "H 90%"}]}, "ground_state": {"method": "r²SCAN", "program": "dft", "energy_above_hull_meV_per_atom": 0, "magnetic_order": "none"}, "notes_on_the_results": {"notes": ["The Born charges, as means over directions and each element's atoms, are 2.10 for Ca, −3.09 for N and −1.12 for H. A line's dipole needn't follow from the mean Born charges, since their principal values run from −3.87 to −2.69 for N. A flat surface's strongest phonon polariton, at which the permittivity is −1, lies at 818 cm⁻¹, and most of its motion is that of lines of higher frequency than the one at 335 cm⁻¹."]}, "run_times": {"this_property": ["r²SCAN DFPT Γ-point phonons, permittivity and Born charges with their ground state (16 atoms, 4×4×4 k-mesh, further k-points of its own for the field's response): 4 s on one H100 GPU."]}}